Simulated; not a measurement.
{"formula": "Li2HfS3", "space_group": "C2/m", "property": "refractive index and optical absorption", "method": {"name": "r²SCAN by independent particles, moved to HSE06's gap, without excitons, local fields, phonons or spin–orbit coupling", "program": "dft", "known_error": "In our tests on 54 crystals with direct gaps over 1.2 eV, it missed the refractive index measured below the gap by 3% on average, while Abbe numbers were about a quarter too high, and absorption near the edge was often only half the measured."}, "notes": ["The onsets share the error of HSE06's gap. In our tests on 150 semiconductors to which it gave 1 to 4 eV, HSE06 missed the measured gap by 0.3 eV on average, and was up to about 1 eV too narrow in ionic ones.", "Coordinates of k are in the reciprocal axes of the conventional cell.", "The remaining notes are on the crystal's structure and ground state.", "The gap in r²SCAN is typically 20 to 30% too narrow, by our tests."], "structure": {"cell": {"a": 6.381, "b": 11.044, "c": 6.425, "beta": 109.45}, "sites": [["Li", "2a", 0, 0, 0], ["Li", "2d", 0, 0.5, 0.5], ["Li", "4g", 0, 0.334, 0], ["Hf", "4h", 0, 0.167, 0.5], ["S", "4i", 0.2329, 0, 0.7422], ["S", "8j", 0.2464, 0.1734, 0.2605]], "relaxed_in": "r²SCAN", "starting_structure": "a calculated one, made by putting other elements into a structure from the Materials Project or the Crystallography Open Database and relaxing it with the learned potential PET-OMat"}, "values": {"refractive_index_at_long_wavelengths": 2.5, "electronic_permittivity": 6.24, "refractive_index_at_589_nm": 2.67, "refractive_index_at_589_nm_by_polarisation": {"perpendicular to the ab plane": 2.56, "along b": 2.73, "along a": 2.73}, "birefringence_at_long_wavelengths": 0.123, "birefringence_at_589_nm": 0.174, "abbe_number": null, "onset_of_direct_absorption_at_1_per_μm_eV": 3.31, "onset_above_band_gap_eV": 0.71, "onset_of_direct_absorption_at_10_per_μm_eV": 3.49, "direct_absorption_at_589_nm_per_μm": 0, "efficiency_of_an_ideal_solar_cell_0.5_μm_thick_by_direct_absorption_percent": 2.1}, "ground_state": {"method": "r²SCAN", "program": "dft", "energy_above_hull_meV_per_atom": 0, "magnetic_order": "none"}, "notes_on_the_results": {"notes": ["Every transition is moved up by 0.53 eV, which makes the least direct gap 2.65 eV, as in HSE06. The band gap in HSE06 is 2.60 eV, and without phonons nothing is absorbed between the two.", "The transition across r²SCAN's least direct gap, at the zone-boundary point k = (0, 1, 0), is forbidden or nearly so: its Kane energy 2|p|²/m is under 0.01 eV. The first transition at that point whose mean Kane energy is 1 eV or more lies 0.73 eV higher.", "Direct absorption that is under 1 per μm, but can still matter in a thick piece, begins at the least direct gap of 2.65 eV.", "Some polarisation reaches 1 per μm at 3.26 eV, and at 3.35 eV all of them do, a spread of 0.09 eV. The first polarisation lies nearly perpendicular to the ab plane and the last at 3° from a, 90° apart.", "Up to 10 eV, the mean ε₂, smoothed by 0.1 eV, has peaks of 10 at 4.2 eV, 8.2 at 7.1 eV and 8.6 at 8.3 eV.", "The mean index rises by 0.1600 from 656 to 486 nm, for an Abbe number of 10.5, which doesn't count, since the crystal absorbs at or near those wavelengths.", "Sunlight (AM1.5G) offers 5.1 mA/cm² above the band gap of 2.60 eV, of which a film 500 nm thick on a mirror, with no reflection at its front, absorbs 1.0 by direct transitions. With only the radiative loss of a perfect absorber with that gap, a film's efficiency would be 2.1%.", "Spin–orbit coupling, which is left out, narrows the band gap by 0.06 eV, but hardly changes the least direct one."]}, "run_times": {"this_property": ["HSE06 single point with band energies (12 atoms, 36 k-points, bands at 3 k-points): 13 s on 16 vCPUs (AMD EPYC).", "r²SCAN single point with independent-particle optics (12 atoms, 84 k-points, 103 bands, k·p interpolation between the k-points): 74 s on 4 vCPUs (Intel Xeon).", "r²SCAN single point with independent-particle optics (12 atoms, 84 k-points, 1 k-point for the optics, 29 empty bands): 32 s on 4 vCPUs (Intel Xeon).", "Together these used 11 vCPU-minutes."]}}